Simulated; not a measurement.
{"formula": "Co2SbTe3", "space_group": "Pm", "property": "electric field gradients and quadrupole couplings", "method": {"name": "r²SCAN", "program": "dft", "known_error": "In our tests on 74 crystals, none a known magnet or with a U, 83 quadrupole couplings lay typically 10% from the measured ones, but small ones can be far off, and in four salts with nearly degenerate d orbitals Fe's Mössbauer splittings were mostly 1.6 to 3 times too large."}, "notes": ["The gradients are for atoms at rest. Vzz is the tensor's principal value of largest size. A coupling is the size of eQVzz/h, for the isotope's tabulated quadrupole moment Q (Stone, IAEA, INDC(NDS)-0833, 2021). A site's number counts its element's sites in the structure's order.", "Spin–orbit coupling is left out, which can move the gradients at and beside Sb and Te. In our tests it moved some heavy elements' by next to nothing, and Bi's in Bi₂Se₃ by over half.", "The gradients are those of the magnetic state, whose order, uneven filling of the orbitals or slight distortion can give a site a gradient or an asymmetry that the structure's symmetry forbids. Where it makes a site's atoms differ, the largest is given. An NQR line leaves out the hyperfine field of that order, which would split it.", "The remaining notes are on the crystal's structure and ground state.", "r²SCAN can give a metal moments that are too large, or that the real one lacks, and can choose the wrong order."], "caution": "Some of these results are doubtful; see the notes after them.", "values": {"sites": {"Co1": {"Vzz_1e21_V_per_m2": 0.64, "asymmetry": 0.87, "isotope": "59Co", "quadrupole_coupling_size_MHz": 6.48, "highest_NQR_line_MHz": 1.28}, "Co2": {"Vzz_1e21_V_per_m2": -2.98, "asymmetry": 0.99, "isotope": "59Co", "quadrupole_coupling_size_MHz": 30.3, "highest_NQR_line_MHz": 5.81}, "Sb": {"Vzz_1e21_V_per_m2": 29.3, "asymmetry": 0.08, "Vzz_axis": "towards a neighbouring Te", "isotope": "121Sb", "quadrupole_coupling_size_MHz": 384, "highest_NQR_line_MHz": 115}, "Te1": {"Vzz_1e21_V_per_m2": -15.9, "asymmetry": 0.82}, "Te2": {"Vzz_1e21_V_per_m2": 31.2, "asymmetry": 0.45}, "Te3": {"Vzz_1e21_V_per_m2": 32.0, "asymmetry": 0.36}}}, "structure": {"cell": {"a": 5.285, "b": 3.911, "c": 6.265, "beta": 90.42}, "sites": [["Co", "1a", 0, 0, 0], ["Co", "1b", 0.499, 0.5, 0.5009], ["Sb", "1a", 0.7722, 0, 0.3634], ["Te", "1a", 0.2174, 0, 0.632], ["Te", "1b", 0.2775, 0.5, 0.1408], ["Te", "1b", 0.7214, 0.5, 0.8605]], "relaxed_in": "r²SCAN", "starting_structure": "a calculated one from the Open Quantum Materials Database"}, "ground_state": {"method": "r²SCAN", "program": "dft", "energy_above_hull_meV_per_atom": 8, "magnetic_order": "ferromagnetic"}, "notes_on_the_results": {"notes": ["By Löwdin's projections, Sb's p orbital along the axis of Vzz holds 0.92 electrons, and the two across it 1.20 each on average. These counts move charge from anions to cations, so they compare only between sites with like neighbours, and to about 0.03 electron. In our tests such counts followed large changes of a gradient, but not always those of about 10%.", "At Co1, Co2, Te1, Te2 and Te3, a coarser mesh of k-points may change the gradient by up to a quarter, or by 0.04 × 10²¹ V/m² where it is small.", "Where the asymmetry is near 1, Vzz's sign and axis say little."]}, "run_times": {"this_property": ["r²SCAN single point with electric field gradients, 2 runs (6 atoms, spin-polarised): 2.2 min (1,344 k-points) and 4.5 min (2,970 k-points) on 16 vCPUs (AMD EPYC).", "r²SCAN single point (6 atoms, 672 k-points, spin-polarised): 90 s on 16 vCPUs (AMD EPYC).", "Together these used 2.2 vCPU-hours."]}}